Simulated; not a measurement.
{"formula": "Gd3LuV4O16", "space_group": "C222", "property": "relaxed structure and formation energy", "method": {"name": "r²SCAN", "program": "dft", "known_error": "On oxides and halides in our tests, it missed measured formation enthalpies by 0.07 eV per atom and volumes by 1% on average. Its competing phases and elements may have used any of our builds. Put on one zero, their energies agreed within 0.13 meV per atom in nine of ten, but about one magnetic run in fifty ended in another state."}, "notes": ["A learned potential took the relaxation's first steps, and DFT finished it. No distortion of lower symmetry was looked for, except any that an order of spins or orbitals brings, so the crystal may be unstable against one.", "The hull is built from a list of measured and predicted phases of these elements, in the same method. Most of those were relaxed by a learned potential and then loosely by DFT, which in a few left the potential's cell as it was.", "In our tests the cohesive energies of 22 transition metals missed by 0.4 eV per atom on average, and a compound carries its elements' errors in proportion.", "A label such as Gd1 counts that element's sites, in the structure's order.", "The formation energy is relative to ferromagnetic hcp Gd, hcp Lu (ferromagnetic in r²SCAN, unlike the real metal; the moments lower that metal by about 25 meV per Lu atom), bcc V and O₂ molecules.", "Our list of phases has no other structure of this formula, so none was compared.", "In a wide-gap oxide of Ti, V, Nb, Ta, Mo or W, the gap in r²SCAN is typically 0 to 15% below the measured edge of absorption, by our tests.", "r²SCAN can choose the wrong magnetic order, or give one to a crystal that really has none."], "caution": "Some of these results are doubtful; see the notes after them.", "values": {"formation_energy_eV_per_atom": -3.248, "energy_above_hull_meV_per_atom": 3, "cohesive_energy_eV_per_atom": 6.6, "band_gap_eV": 3.34, "density_g_per_cm3": 5.67, "volume_Å3_per_atom": 13.49, "magnetic_order": "ferrimagnetic", "kind_of_order_is_decided_in_this_method": false, "net_moment_μB_per_formula_unit": 7.0, "dimensions_of_bonding": 3, "is_polar": false, "nearest_neighbours_Å": {"V–O": 1.71, "Lu–O": 2.27, "Gd–O": 2.31}, "neighbours": {"Gd1 and Gd2": "8 O at 2.31 to 2.48 Å", "Lu": "8 O (4 at 2.27 and 4 at 2.42 Å) [distorted LuO₈ triangular dodecahedron]", "V1, V2 and V3": "4 O at 1.71 Å [VO₄ tetrahedron, angles 99 to 115°]", "O1 and O3": "1 V at 1.71 Å and 2 Gd at 2.34 to 2.45 Å", "O2 and O4": "1 V at 1.71 Å, 1 Lu at 2.27 to 2.42 Å and 1 Gd at 2.31 to 2.48 Å"}, "shortest_distances_of_other_pairs_Å": {"Gd–V": 3.16, "Lu–V": 3.16, "V–V": 3.88, "Gd–Lu": 3.9, "Gd–Gd": 3.93}, "lowest_mixture_of_other_formulas": [{"formula": "GdVO4", "space_group": "I4_1/amd", "share_of_atoms": 0.75, "formation_energy_eV_per_atom": -3.251, "structure_is_from": "the Materials Project"}, {"formula": "LuVO4", "space_group": "I4_1/amd", "share_of_atoms": 0.25, "formation_energy_eV_per_atom": -3.248, "structure_is_from": "the Materials Project"}], "energy_above_that_mixture_meV_per_atom": 3}, "structure": {"cell": {"a": 6.31, "b": 10.121, "c": 10.141}, "sites": [["Gd", "2a", 0, 0, 0], ["Gd", "4k", 0.25, 0.25, 0.2526], ["Lu", "2c", 0.5, 0, 0.5], ["V", "2b", 0, 0.5, 0], ["V", "2d", 0, 0, 0.5], ["V", "4k", 0.25, 0.25, 0.7442], ["O", "8l", 0.0785, 0.159, 0.8373], ["O", "8l", 0.0793, 0.3441, 0.6527], ["O", "8l", 0.1726, 0.4082, 0.0914], ["O", "8l", 0.1757, 0.0905, 0.4094]], "relaxed_in": "r²SCAN", "before_relaxation": {"source": "a guess, made by putting other elements into another crystal's structure, and relaxing or resizing it with learned potentials", "space_group": "C222", "cell": {"a": 6.313, "b": 10.127, "c": 10.132}, "sites": [["Gd", "2a", 0, 0, 0], ["Gd", "4k", 0.25, 0.25, 0.2532], ["Lu", "2c", 0.5, 0, 0.5], ["V", "2b", 0, 0.5, 0], ["V", "2d", 0, 0, 0.5], ["V", "4k", 0.25, 0.25, 0.7422], ["O", "8l", 0.0779, 0.1584, 0.8359], ["O", "8l", 0.0781, 0.3445, 0.6504], ["O", "8l", 0.1741, 0.4076, 0.0915], ["O", "8l", 0.1777, 0.0902, 0.4092]]}}, "notes_on_the_results": {"notes": ["The lowest orders that were compared lie within 1 meV per magnetic atom of each other, so in this method the crystal would order only below about 10 K, if at all, unless other pairs of spins couple more strongly.", "Through its 8 O, Gd1 shares edges with 4 Gd and 2 V, and corners with 4 V. Through its 8 O, Gd2 shares edges with 2 Gd, 2 Lu and 2 V, and corners with 4 V. Through its 8 O, Lu shares edges with 4 Gd and 2 V, and corners with 4 V. Through its 4 O, V1 shares edges with 2 Gd, and corners with 4 Gd. Through its 4 O, V2 shares edges with 2 Lu, and corners with 4 Gd. Through its 4 O, V3 shares edges with 2 Gd, and corners with 2 Gd and 2 Lu.", "The relaxed crystal is itself among the listed phases, one built by analogy with a form of Gd₃YV₄O₁₆.", "The magnetic order is undecided, since the lowest states are too close to rank with confidence.", "Whether the band gap is direct is left open, since the calculated cell is nearly 2 copies of a smaller one, whose bands it folds together."]}, "run_times": {"relaxation_and_ground_state": ["The learned potential PET-OMat, first guess at the structure, which DFT may not use (24 atoms): 8 s on 4 vCPUs (Intel Xeon).", "r²SCAN single point, 6 runs (24 atoms, spin-polarised): from 25 s (16 k-points, light settings) to 36 s (32 k-points) on 4 vCPUs (Intel Xeon), summing to 2.9 min.", "r²SCAN single point, 11 runs (spin-polarised): from 15 s (24 atoms, 120 k-points) to 86 s (48 atoms, 60 k-points) on 16 vCPUs, summing to 6.5 min.", "r²SCAN relaxation (24 atoms, 32 k-points, spin-polarised, 6 steps): 35 s on 16 vCPUs (Intel Xeon).", "r²SCAN single point with band energies, 2 runs (24 atoms, 120 k-points, spin-polarised): 35 s (bands at 4 k-points) and 69 s (bands at 56 k-points) on 16 vCPUs.", "Together these used 2.6 vCPU-hours."]}}